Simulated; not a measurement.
{"formula": "Tb10Mn13C18", "space_group": "I-43m", "property": "orbital make-up of the electronic states", "method": {"name": "r²SCAN, with Löwdin's projections of the states", "program": "our DFT code", "known_error": "In our tests on 61 crystals, our DFT code and VASP agreed within 0.05 eV on a centre and 1 point on a share nine times in ten, but another choice of orbitals often changes a share by 10 to 60% of itself, and typically moves a centre by 0.1 eV, or by 0.3 for an early metal's d and 0.7 for a metal's p."}, "notes": ["Our DFT code projects the states on free atoms' orbitals, made orthogonal by Löwdin's method, and our own script averages over energy, so counts and shares are approximate.", "A shell's centre is the mean energy of the middle 80% of its filled states, over all its element's atoms, and its marks are the means around their 10% and 90% points. Its count includes its share of the bonds, so a formally empty shell has one too.", "Energies are from the Fermi level, and states are counted down to −12 eV, or −17 for Tb 5d and C 2p. A shell may have gaps between its marks, so its centre is a mean and needn't be a level. Weight in a distant band can pull a mark far out, and the centre too.", "Densities of states are of both spins, and are converged to about 5%, except beside narrow peaks and in dips. Those at the Fermi level are averaged over about 0.1 eV, so beside a steep edge they take in its tail.", "The rest of the states lies in shells that aren't named, such as most elements' outer s, or in no orbital, as between the atoms. Most metals' empty p shells aren't projected on, so their neighbours' counts and shares take in part of that weight.", "The d shell of Tb is wide enough to take in part of the neighbours' states, so its weight in the filled states and at the Fermi level can be too high.", "The remaining notes are on the crystal's structure and ground state.", "Tb is calculated as trivalent, with its 4f electrons held in the core, so their moment and levels are left out. Its PAW file is pslibrary's, regenerated with an added f projector that was set by agreement with VASP.", "r²SCAN can give a metal moments that are too large, or that the real one lacks, and can choose the wrong order."], "caution": "The crystal's structure or ground state is in some doubt; see the notes after the results.", "structure": {"cell": {"a": 10.191}, "sites": [["Tb", "8c", 0.205, 0.205, 0.205], ["Tb", "12d", 0.25, 0.5, 0], ["Mn", "2a", 0, 0, 0], ["Mn", "24g", 0.0781, 0.0781, 0.7377], ["C", "12e", 0.4318, 0, 0], ["C", "24g", 0.2433, 0.2433, 0.4612]], "relaxed_in": "r²SCAN", "starting_structure": "a calculated one from the Materials Project"}, "values": {"filled_shells": {"Tb 5d": {"electrons_per_atom": 2.1, "centre_eV": null, "lower_mark_eV": null, "upper_mark_eV": -0.8}, "Mn 3d": {"electrons_per_atom": 5.7, "centre_eV": -2.86, "lower_mark_eV": -5.2, "upper_mark_eV": -0.9}, "C 2p": {"electrons_per_atom": 3.3, "centre_eV": -3.84, "lower_mark_eV": -6.6, "upper_mark_eV": -1.5}}, "states_at_the_fermi_level_per_eV_per_atom": 0.098, "mean_states_per_eV_per_atom_in_ranges_from_the_fermi_level": {"−1.5 to 0 eV": 0.43, "−0.3 to 0 eV": 0.26, "0 to 0.3 eV": 0.27, "0 to 1.5 eV": 0.51}, "shares_at_the_fermi_level_percent": {"Mn 3d": 58, "C 2p": 19, "Tb 5d": 18, "the rest": 6}, "states_at_the_fermi_level_per_eV_per_atom_of_its_element": {"Tb 5d": 0.071, "Mn 3d": 0.18, "C 2p": 0.042}}, "ground_state": {"method": "r²SCAN", "program": "our DFT code", "energy_above_hull_meV_per_atom": 0, "magnetic_order_without_4f_moments": "ferrimagnetic", "kind_of_order_is_decided_in_this_method": false}, "notes_on_the_results": {"notes": ["Part of Tb 5d lies far down, among the s bands, which pull its lower mark down to −10.4 eV, and can pull its centre too, which comes out at −3.70 eV, so neither is given as a value.", "Within 1.5 eV of the Fermi level the density of states, per eV and atom and averaged over about 0.1 eV, is highest (0.67) at +1.05 eV. Within 1.5 eV of the Fermi level it is lowest (0.098) at the Fermi level.", "The remaining notes are on the crystal's structure and ground state.", "The magnetic order is undecided, since most of the net moment is that of Mn spins, alone or in chains or layers, on which the other spins' couplings largely cancel, and no order was obtained that differs only in that these alternate.", "In its magnetic order, a distortion shifts atoms by up to 0.06 Å, which is averaged out in the structure that is given."]}, "run_times": {"this_property": ["Our DFT code, r²SCAN single point with density of states (41 atoms, 5×5×5 k-mesh, 9×9×9 k-mesh for the density of states, spin-polarised): 23 min on 16 vCPUs (AMD EPYC)."]}}